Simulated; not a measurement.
{"formula": "K5AuSb2", "space_group": "R-3m", "property": "effective masses", "method": {"name": "r²SCAN+rVV10 without spin–orbit coupling or phonons, as the bare bands' conductivity masses, averaged over each edge's carriers at 300 K", "program": "The DFT code and BoltzTraP2 26.3.1", "known_error": "In our tests against HSE06 with spin–orbit coupling, r²SCAN's mean masses were 8% off for the electrons of 12 semiconductors and 13% off for the holes of nine, which were mostly too light."}, "notes": ["A carrier's mass is the harmonic mean over directions.", "The distance to the next band is the least at one k-point, among the states within 0.1 eV of the edge.", "Spin–orbit coupling on its heavy atoms can change the masses markedly.", "Spin–orbit coupling splits a degenerate valence top, and can make the holes' density-of-states mass lighter.", "Coordinates of k are in the reciprocal axes of the conventional cell.", "The remaining notes are on the crystal's structure and ground state.", "The gap in r²SCAN+rVV10 is typically 20 to 30% too narrow, by our tests.", "With spin–orbit coupling a gap in r²SCAN+rVV10 is usually too narrow, so it needn't be nearer the real one than the gap without."], "caution": "Some of these results are doubtful; see the notes after them.", "values": {"electron_mass_mₑ": 0.8, "electron_masses_by_direction_mₑ": {"in the ab plane": 0.81, "along c": 0.76}, "electron_density_of_states_mass_mₑ": 1.8, "effective_density_of_conduction_states_at_300_K_per_cm3": 6e+19, "conduction_bottom_at": "zone-boundary point k = (0.5, 0, 0.5)", "distance_to_the_next_conduction_band_eV": 0.93, "hole_mass_mₑ": 2.5, "hole_masses_by_direction_mₑ": {"in the ab plane": 3.4, "along c": 1.6}, "hole_density_of_states_mass_mₑ": 6.6, "effective_density_of_valence_states_at_300_K_per_cm3": 4.3e+20, "valence_top_at": "zone-boundary point k = (0, 0, 1.5)", "distance_to_the_next_valence_band_eV": 0.0}, "structure": {"cell": {"a": 5.89, "c": 28.599}, "sites": [["K", "3a", 0, 0, 0], ["K", "6c", 0, 0, 0.1334], ["K", "6c", 0, 0, 0.2833], ["Au", "3b", 0, 0, 0.5], ["Sb", "6c", 0, 0, 0.4077]], "relaxed_in": "r²SCAN+rVV10", "starting_structure": "a calculated one, made by putting other elements into a structure from the Materials Project or the Crystallography Open Database and relaxing it with the learned potential PET-OMat"}, "ground_state": {"method": "r²SCAN+rVV10", "program": "dft", "energy_above_hull_meV_per_atom": 0, "magnetic_order": "none"}, "notes_on_the_results": {"notes": ["Two bands meet at the valence top, to within 5 meV.", "HSE06 puts the conduction bottom at Γ, so the electrons' masses may differ from these.", "The remaining notes are on the crystal's structure and ground state.", "An estimate puts this formula's other structure higher. It rests on a stored DFT result in the DFT code's r²SCAN, shifted by a fit to the scale of the DFT code's r²SCAN+rVV10. Only the shift depends on a structure that a learned potential relaxed."]}, "run_times": {"this_property": ["r²SCAN+rVV10 single point with band energies, 2 runs (8 atoms, 32 k-points): 10 s (bands at 27 k-points) and 17 s (bands at 28 k-points) on 4 vCPUs (Intel Xeon).", "r²SCAN+rVV10 single point with band energies, 4 runs (8 atoms, 32 k-points): from 10 s (bands at 180 k-points) to 25 s (bands at 320 k-points) on 16 vCPUs (Intel Xeon), summing to 66 s.", "BoltzTraP2, band interpolation and Boltzmann transport (8 atoms, 3 bands, 453 irreducible k-points): 13 s on 4 vCPUs (AMD EPYC).", "Together these used 20 vCPU-minutes."]}}